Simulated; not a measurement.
{"formula": "CuCo(PO4)2", "space_group": "P2_1/m", "property": "electronic permittivity and Born charges", "method": {"name": "HSE06 perturbation theory, with the ions held, on the structure from r²SCAN+U (U = 2.3 eV on Co), in its magnetic order and averaged over that order's domains", "program": "dft", "known_error": "In our tests of HSE06 on 15 magnetic insulators, beside four in which it gave no value or didn't finish, the electronic permittivity was typically 6% from the measured one, and no crystal's mean error was much over 10%, except in two compounds of Eu, whose values were 20 and 51% too high."}, "notes": ["The indices and the reflectance, at normal incidence, hold well below the gap and above the vibrations, and the polarisability is by Clausius and Mossotti's relation. A single permittivity is a mean over directions, and the single index and the reflectance follow from the mean electronic permittivity. The principal indices are listed lowest first, and the birefringence is their spread.", "Tensors have x along a and y in the plane of a and b, and a Born tensor is that of the atom at its site's listed position, with a row for each direction of the field. An element's sites are numbered in the structure's order.", "The structure's stability wasn't tested in HSE06.", "The remaining notes are on the crystal's structure and ground state.", "r²SCAN binds monovalent Cu in oxides too weakly against divalent Cu and the metal, by about 0.1 eV for each Cu atom in our test against measurement. So it makes Cu₂O unstable against CuO and Cu, though the real one is stable.", "In our tests on oxides, the gap in r²SCAN with a U missed measured ones by 0.5 eV on average, and was about as often too wide as too narrow.", "r²SCAN+U can choose the wrong magnetic order, or give one to a crystal that really has none."], "caution": "Some of these results are doubtful; see the notes after them.", "values": {"electronic_permittivity": 4.53, "refractive_index": 2.13, "principal_refractive_indices": [1.708, 2.239, 2.379], "birefringence": 0.671, "reflectance_below_the_gap": 0.13, "electronic_polarisability_Å3_per_formula_unit": 18.4, "electronic_permittivity_tensor": [[3.11, 0, 0.61], [0, 5.66, 0], [0.61, 0, 4.82]], "born_charges_e": [{"site": "Cu", "mean": 2.5, "tensor": [[1.43, 0, 0.18], [0, 3.75, 0], [0.33, 0, 2.33]]}, {"site": "Co", "mean": 3.77, "tensor": [[2.7, 0, -0.25], [0, 4.77, 0], [-0.74, 0, 3.86]]}, {"site": "P1", "mean": 4.43, "tensor": [[3.26, 0, -0.29], [0, 6.21, 0], [2.03, 0, 3.83]]}, {"site": "P2", "mean": 4.74, "tensor": [[3.67, 0, 1.22], [0, 4.75, 0], [-1.05, 0, 5.8]]}, {"site": "O1", "mean": -1.82, "tensor": [[-2.37, 0, 0.59], [0, -1.09, 0], [1.32, 0, -1.98]]}, {"site": "O2", "mean": -1.25, "tensor": [[-1.59, 0, -0.33], [0, -0.93, 0], [-1.19, 0, -1.23]]}, {"site": "O3", "mean": -2.0, "tensor": [[-1.14, 0, 0.16], [0, -1.25, 0], [-0.08, 0, -3.6]]}, {"site": "O4", "mean": -1.98, "tensor": [[-0.97, 0, -0.81], [0, -0.91, 0], [0.14, 0, -4.05]]}, {"site": "O5", "mean": -2.1, "tensor": [[-1.33, 0.25, -0.49], [0.37, -3.65, 0.8], [-0.33, 0.43, -1.32]]}, {"site": "O6", "mean": -2.11, "tensor": [[-1.17, -0.23, 0.25], [-0.11, -3.99, 0.96], [-0.04, 0.1, -1.16]]}]}, "structure": {"cell": {"a": 4.891, "b": 5.855, "c": 10.018, "beta": 95.84}, "sites": [["Cu", "2e", 0.1442, 0.25, 0.1925], ["Co", "2e", 0.4416, 0.25, 0.7055], ["P", "2e", 0.6059, 0.25, 0.4005], ["P", "2e", 0.9538, 0.25, 0.8917], ["O", "2e", 0.2533, 0.25, 0.8732], ["O", "2e", 0.2889, 0.25, 0.3652], ["O", "2e", 0.6562, 0.25, 0.552], ["O", "2e", 0.9056, 0.25, 0.041], ["O", "4f", 0.2233, 0.5554, 0.1816], ["O", "4f", 0.2716, 0.5369, 0.6623]], "relaxed_in": "r²SCAN+U (U = 2.3 eV on Co)", "starting_structure": "a calculated one from the Alexandria database"}, "ground_state": {"method": "r²SCAN+U", "program": "dft", "energy_above_hull_meV_per_atom": 77, "magnetic_order": "antiferromagnetic", "kind_of_order_is_decided_in_this_method": false}, "notes_on_the_results": {"notes": ["Where the gap without exact exchange is narrow or closed, as it is here, HSE06's electronic permittivity can be far off."]}, "run_times": {"this_property": ["HSE06 single point (48 atoms, 18 k-points, spin-polarised): 44 min on 16 vCPUs (AMD EPYC).", "HSE06 DFPT permittivity and Born charges with their ground state (48 atoms, 18 k-points, further k-points of its own for the field's response, spin-polarised): 1.8 h on 32 vCPUs (Intel Xeon).", "Together these used 68 vCPU-hours."]}}